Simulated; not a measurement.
{"material": "VIr₃ on 3C-SiC(001)", "family": "contacts to silicon carbide", "design": {"semiconductor": "3C-SiC", "face": "(001)", "contact": "VIr3"}, "name": "VIr₃ on 3C-SiC(001)", "semiconductor": "3C-SiC", "semiconductor_face": "(001)", "contact": "VIr3", "contact_structure": "relaxed from COD 1538096", "contact_space_group": "Pm-3m", "spin": "none, so any magnetic order is left out", "terminating_element": null, "segregated_element": null, "method": "Periodic cells of alternating semiconductor and contact, each with two interfaces and its own orientation of the contact, which takes the strain. The learned potential PET-MAD chose each cell's endings and arrangement. Our DFT code then relaxed all but the semiconductor's middle in r²SCAN (PAW, 480 eV). A barrier joins r²SCAN's Fermi level to the bulk's HSE06 band edges through the electrostatic potential in that middle, with spin–orbit coupling in the valence edge. It and the interface energy are means of the cell's two interfaces. The interface energy is against the bulk semiconductor and the strained contact, whose strain energy is the learned potential's, at the chemical potentials given, which are in the middle of any range that is left free, and against the pure element for any added atoms. That with no reservoir has each cell at the potentials that favour it least, of those that the two crystals allow. A relaxation has settled once its forces are under 0.12 eV/Å and the next step promises under 0.03 eV, or once they are under 0.35 eV/Å and two steps have gained under 0.03 eV.", "check_against_measurements": {"summary": "This method failed its comparison with measurements on such contacts. Against 8 published barriers of cleanly laid or reacted contacts on bare 6H-SiC, it was 0.39 eV off (root mean square), and 0.18 eV too high on average. Seven more, on oxygen-covered 3C-SiC, were 0.71 eV too low. Over all 15, the difference between two contacts was 0.51 eV off, which is worse than the 0.41 eV of predicting none, and had the right sign in only 12 of 23 pairs that differ by 0.2 eV or more. Most compounds, and interface energies, are unchecked. The calculated gaps are 0.11 to 0.14 eV under the measured ones in Hara's thesis (Kyoto University). So these values are this method's, and aren't known to be a real contact's.", "properties": {}}, "notes": ["with one cell, the barrier is that of the arrangement found, and another search could give a different one", "every interface is clean and at 0 K; the search lets the outer 3 to 4 Å of each crystal mix, which for a reactive metal can take up most or all of the contact, as that may be only 11 Å thick", "the search is short and can miss the lowest arrangement, and the barriers have no image lowering or band bending", "the k-mesh is shifted to leave out the zone's centre, so states at a band's very edge aren't sampled; a negative barrier means that the Fermi level lies in the band, and its size is rough", "VASP supplied the band edges' small steps from the k-mesh to the true extrema, and the spin–orbit shift"], "electron_barrier_eV": 0.67, "hole_barrier_eV": 1.55, "hse06_band_gap_eV": 2.22, "interface_energy_J_per_m2": 1.52, "interface_energy_with_no_reservoir_J_per_m2": 2.2, "values_are": "means over the cells", "cells_without_a_result": 0, "barrier_standard_error_eV": 0.27, "barrier_standard_error_is": "from the 0.27 eV by which such a contact's cells usually scatter", "chemical_potentials_against_the_elements_eV": {"Si": -0.36, "C": -0.36, "V": -1.07, "Ir": -0.36}, "cells": [{"contact_face": "(100)", "contact_strains_percent": [2.2, 2.2], "area_angstrom2": 75.8, "formula": "C72Ir55Si80V15", "electron_barrier_eV": 0.67, "hole_barrier_eV": 1.55, "interface_energy_J_per_m2": 1.52, "k_mesh": [4, 4, 1], "largest_force_eV_per_angstrom": 0.089, "relaxation_settled": true, "thickest_mixed_layer_angstrom": 0.0, "contact_atoms": 70, "contact_atoms_over_3.6_angstrom_from_the_semiconductors": 46, "structure_from_the_learned_potential": {"lattice_angstrom": [[6.157, 6.157, 0.0], [-6.157, 6.157, 0.0], [2.6, 2.118, 34.789]], "species": ["Ir", "Ir", "Ir", "Ir", "Ir", "V", "V", "V", "V", "V", "Ir", "Ir", "Ir", "Ir", "Ir", "Ir", "Ir", "Ir", "Ir", "Ir", "Si", "Si", "Si", "Si", "Si", "Si", "Si", "Si", "C", "C", "C", "C", "C", "C", "C", "C", "Si", "Si", "Si", "Si", "Si", "Si", "Si", "Si", "C", "C", "C", "C", "C", "C", "C", "C", "Si", "Si", "Si", "Si", "Si", "Si", "Si", "Si", "C", "C", "C", "C", "C", "C", "C", "C", "Si", "Si", "Si", "Si", "Si", "Si", "Si", "Si", "C", "C", "C", "C", "C", "C", "C", "C", "Si", "Si", "Si", "Si", "Si", "Si", "Si", "Si", "C", "C", "C", "C", "C", "C", "C", "C", "Si", "Si", "Si", "Si", "Si", "Si", "Si", "Si", "C", "C", "C", "C", "C", "C", "C", "C", "Si", "Si", "Si", "Si", "Si", "Si", "Si", "Si", "C", "C", "C", "C", "C", "C", "C", "C", "Si", "Si", "Si", "Si", "Si", "Si", "Si", "Si", "C", "C", "C", "C", "C", "C", "C", "C", "Si", "Si", "Si", "Si", "Si", "Si", "Si", "Si", "C", "C", "C", "C", "C", "C", "C", "C", "Si", "Si", "Si", "Si", "Si", "Si", "Si", "Si", "Ir", "Ir", "Ir", "Ir", "Ir", "Ir", "Ir", "Ir", "Ir", "Ir", "V", "V", "V", "V", "V", "Ir", "Ir", "Ir", "Ir", "Ir", "Ir", "Ir", "Ir", "Ir", "Ir", "Ir", "Ir", "Ir", "Ir", "Ir", "V", "V", "V", "V", "V", "Ir", "Ir", "Ir", "Ir", "Ir", "Ir", "Ir", "Ir", "Ir", "Ir", "Ir", "Ir", "Ir", "Ir", "Ir"], "cartesian_positions_angstrom": [[1.627, 4.559, -14.169], [0.428, 0.771, -14.175], [2.857, 8.314, -14.172], [-2.032, 5.705, -14.163], [-0.866, 9.564, -14.158], [-3.329, 8.295, -14.156], [-4.525, 4.556, -14.146], [4.112, 5.732, -14.151], [0.443, 6.964, -14.143], [-0.843, 3.385, -14.136], [-1.437, 7.629, -12.527], [-1.418, 1.477, -12.508], [-3.88, 6.433, -12.416], [2.254, 6.428, -12.413], [0.982, 8.802, -12.406], [1.033, 2.659, -12.41], [3.456, 4.015, -12.289], [-2.755, 3.969, -12.266], [-0.206, 5.094, -12.269], [-0.163, 11.291, -12.256], [1.561, 4.614, -10.558], [-4.592, 4.625, -10.541], [1.754, 7.712, -10.348], [-1.521, 4.629, -10.336], [-1.493, 10.759, -10.337], [-4.37, 7.7, -10.342], [-1.829, 7.697, -10.27], [4.349, 7.699, -10.263], [1.518, 6.141, -9.297], [1.565, 3.121, -9.289], [1.565, 9.279, -9.287], [-4.631, 6.137, -9.285], [4.585, 6.138, -9.237], [-1.516, 3.094, -9.232], [-1.572, 6.145, -9.226], [-1.514, 9.244, -9.224], [-0.0, 6.154, -8.191], [0.002, 12.31, -8.192], [0.033, 3.082, -8.186], [0.031, 9.233, -8.18], [3.043, 6.145, -8.166], [-3.077, 3.106, -8.163], [3.079, 3.106, -8.163], [-3.111, 6.147, -8.156], [0.009, 1.538, -7.097], [3.07, 7.704, -7.091], [0.009, 7.692, -7.091], [-3.089, 7.707, -7.086], [0.004, 4.619, -7.086], [0.003, 10.774, -7.086], [3.071, 4.627, -7.062], [-3.086, 4.624, -7.058], [-1.537, 1.541, -6.004], [-1.538, 7.699, -6.0], [1.539, 7.697, -5.99], [1.537, 1.541, -5.99], [-1.535, 4.619, -5.992], [-1.536, 10.779, -5.992], [1.534, 4.62, -5.983], [1.533, 10.776, -5.982], [-1.538, 3.078, -4.903], [-1.537, 6.16, -4.902], [-4.619, 6.16, -4.896], [1.536, 3.079, -4.896], [1.538, 6.159, -4.896], [1.537, 9.236, -4.896], [-1.539, 9.237, -4.903], [4.619, 6.162, -4.903], [0.0, 0.0, -3.81], [0.0, 3.079, -3.81], [-3.079, 3.079, -3.81], [-3.079, 6.157, -3.81], [3.079, 3.079, -3.81], [3.079, 6.157, -3.81], [0.0, 6.157, -3.81], [0.0, 9.236, -3.81], [0.0, 1.539, -2.721], [0.0, 4.618, -2.721], [-3.079, 4.618, -2.721], [-3.079, 7.696, -2.721], [3.079, 4.618, -2.721], [3.079, 7.696, -2.721], [0.0, 7.696, -2.721], [0.0, 10.775, -2.721], [1.539, 10.775, -1.633], [1.539, 1.539, -1.633], [4.618, 7.696, -1.633], [-1.539, 4.618, -1.633], [-1.539, 7.696, -1.633], [4.618, 4.618, -1.633], [1.539, 4.618, -1.633], [1.539, 7.696, -1.633], [-4.618, 6.157, -0.544], [1.539, 3.079, -0.544], [-1.539, 3.079, -0.544], [-1.539, 6.157, -0.544], [-1.539, 9.236, -0.544], [4.618, 6.157, -0.544], [1.539, 6.157, -0.544], [1.539, 9.236, -0.544], [-3.079, 3.079, 0.544], [-3.079, 6.157, 0.544], [0.0, 0.0, 0.544], [0.0, 3.079, 0.544], [0.0, 6.157, 0.544], [0.0, 9.236, 0.544], [3.079, 3.079, 0.544], [3.079, 6.157, 0.544], [-3.079, 4.618, 1.633], [-3.079, 7.696, 1.633], [0.0, 1.539, 1.633], [0.0, 4.618, 1.633], [0.0, 7.696, 1.633], [0.0, 10.775, 1.633], [3.079, 4.618, 1.633], [3.079, 7.696, 1.633], [4.618, 7.696, 2.721], [-1.539, 4.618, 2.721], [-4.618, 4.618, 2.721], [1.539, 1.539, 2.721], [1.539, 4.618, 2.721], [1.539, 7.696, 2.721], [-1.539, 7.696, 2.721], [4.618, 4.618, 2.721], [-1.539, 3.079, 3.81], [-1.539, 6.157, 3.81], [-4.618, 6.157, 3.81], [1.539, 3.079, 3.81], [1.539, 6.157, 3.81], [1.539, 9.236, 3.81], [-1.539, 9.236, 3.81], [4.618, 6.157, 3.81], [0.0, -0.003, 4.909], [0.0, 3.078, 4.902], [-3.078, 3.083, 4.895], [-3.078, 6.152, 4.901], [3.079, 3.082, 4.896], [3.079, 6.151, 4.901], [0.0, 6.154, 4.911], [-0.0, 9.233, 4.902], [3.08, 7.7, 5.969], [-3.074, 7.701, 5.972], [-3.082, 4.613, 5.996], [3.075, 4.612, 5.997], [0.006, 1.545, 5.996], [-0.006, 10.763, 6.0], [0.003, 7.701, 6.002], [-0.004, 4.607, 6.005], [-1.553, 1.568, 7.066], [-4.595, 7.691, 7.074], [1.563, 7.691, 7.074], [-1.556, 7.73, 7.076], [1.535, 10.74, 7.09], [1.538, 4.581, 7.097], [-1.546, 4.613, 7.101], [4.612, 4.615, 7.099], [4.601, 6.185, 8.134], [-4.614, 6.128, 8.134], [-1.563, 6.186, 8.145], [1.55, 6.129, 8.142], [-1.562, 3.087, 8.193], [1.577, 3.048, 8.198], [1.579, 9.208, 8.196], [-1.56, 9.254, 8.205], [-0.002, 6.437, 9.17], [-0.004, 0.288, 9.178], [3.086, 6.131, 9.245], [-3.097, 6.102, 9.246], [0.001, 2.82, 9.251], [0.012, 9.003, 9.256], [3.086, 9.206, 9.445], [-3.084, 9.207, 9.464], [-2.568, 4.771, 11.164], [3.548, 4.812, 11.178], [2.424, 7.364, 11.172], [-3.684, 7.312, 11.195], [-1.276, 8.506, 11.32], [1.112, 3.572, 11.323], [-1.267, 2.33, 11.323], [1.098, 9.783, 11.315], [-0.068, 6.02, 11.415], [-0.074, 12.201, 11.435], [1.84, 5.454, 13.043], [-0.738, 10.318, 13.048], [-1.964, 6.652, 13.062], [3.009, 9.127, 13.052], [0.594, 1.776, 13.066], [-4.295, 5.48, 13.068], [4.159, 6.645, 13.072], [-0.778, 4.179, 13.086], [-3.145, 9.134, 13.083], [0.606, 7.903, 13.08], [1.167, 9.76, 14.97], [-0.075, 6.054, 14.959], [-1.322, 2.35, 14.994], [3.616, 4.822, 14.99], [-3.763, 7.289, 14.996], [-0.075, 12.211, 14.935], [-1.301, 8.52, 14.984], [-2.535, 4.826, 15.008], [2.382, 7.281, 15.001], [1.152, 3.592, 14.971], [-0.674, 10.361, 16.846], [-1.901, 6.66, 16.847], [2.995, 9.136, 16.854], [1.766, 5.42, 16.847], [0.538, 1.746, 16.842], [-4.413, 5.433, 16.85], [0.545, 7.919, 16.847], [-0.687, 4.2, 16.852], [4.247, 6.655, 16.85], [-3.157, 9.143, 16.852], [1.154, 9.749, 18.758], [-0.07, 6.051, 18.692], [-1.305, 2.365, 18.715], [3.619, 4.82, 18.732], [-3.774, 7.289, 18.694], [-0.079, 12.218, 18.715], [-1.299, 8.506, 18.705], [-2.549, 4.834, 18.715], [2.392, 7.28, 18.704], [1.158, 3.591, 18.742]]}, "structure_relaxed_in_r2scan": {"lattice_angstrom": [[6.157, 6.157, 0.0], [-6.157, 6.157, 0.0], [2.726, 2.12, 34.736]], "species": ["Ir", "Ir", "Ir", "Ir", "Ir", "V", "V", "V", "V", "V", "Ir", "Ir", "Ir", "Ir", "Ir", "Ir", "Ir", "Ir", "Ir", "Ir", "Si", "Si", "Si", "Si", "Si", "Si", "Si", "Si", "C", "C", "C", "C", "C", "C", "C", "C", "Si", "Si", "Si", "Si", "Si", "Si", "Si", "Si", "C", "C", "C", "C", "C", "C", "C", "C", "Si", "Si", "Si", "Si", "Si", "Si", "Si", "Si", "C", "C", "C", "C", "C", "C", "C", "C", "Si", "Si", "Si", "Si", "Si", "Si", "Si", "Si", "C", "C", "C", "C", "C", "C", "C", "C", "Si", "Si", "Si", "Si", "Si", "Si", "Si", "Si", "C", "C", "C", "C", "C", "C", "C", "C", "Si", "Si", "Si", "Si", "Si", "Si", "Si", "Si", "C", "C", "C", "C", "C", "C", "C", "C", "Si", "Si", "Si", "Si", "Si", "Si", "Si", "Si", "C", "C", "C", "C", "C", "C", "C", "C", "Si", "Si", "Si", "Si", "Si", "Si", "Si", "Si", "C", "C", "C", "C", "C", "C", "C", "C", "Si", "Si", "Si", "Si", "Si", "Si", "Si", "Si", "C", "C", "C", "C", "C", "C", "C", "C", "Si", "Si", "Si", "Si", "Si", "Si", "Si", "Si", "Ir", "Ir", "Ir", "Ir", "Ir", "Ir", "Ir", "Ir", "Ir", "Ir", "V", "V", "V", "V", "V", "Ir", "Ir", "Ir", "Ir", "Ir", "Ir", "Ir", "Ir", "Ir", "Ir", "Ir", "Ir", "Ir", "Ir", "Ir", "V", "V", "V", "V", "V", "Ir", "Ir", "Ir", "Ir", "Ir", "Ir", "Ir", "Ir", "Ir", "Ir", "Ir", "Ir", "Ir", "Ir", "Ir"], "cartesian_positions_angstrom": [[1.57, 4.623, -14.167], [0.348, 0.84, -14.164], [2.796, 8.377, -14.167], [-2.101, 5.757, -14.159], [-0.926, 9.629, -14.158], [-3.381, 8.339, -14.112], [-4.588, 4.623, -14.108], [4.046, 5.806, -14.098], [0.38, 7.034, -14.114], [-0.908, 3.423, -14.099], [-1.5, 7.69, -12.525], [-1.504, 1.536, -12.484], [-3.936, 6.526, -12.414], [2.186, 6.495, -12.421], [0.92, 8.858, -12.43], [0.96, 2.732, -12.438], [3.393, 4.073, -12.298], [-2.812, 4.034, -12.276], [-0.263, 5.149, -12.29], [-0.214, 11.347, -12.265], [1.547, 4.618, -10.579], [-4.61, 4.62, -10.542], [1.56, 7.712, -10.389], [-1.543, 4.631, -10.351], [-1.517, 10.762, -10.35], [-4.611, 7.686, -10.387], [-1.568, 7.693, -10.28], [4.6, 7.694, -10.248], [1.508, 6.139, -9.3], [1.572, 3.102, -9.299], [1.573, 9.263, -9.282], [-4.647, 6.133, -9.281], [4.586, 6.137, -9.222], [-1.507, 3.096, -9.224], [-1.574, 6.149, -9.223], [-1.509, 9.24, -9.224], [-0.001, 6.143, -8.175], [0.0, 12.296, -8.166], [0.045, 3.079, -8.173], [0.04, 9.229, -8.167], [3.033, 6.154, -8.171], [-3.076, 3.098, -8.162], [3.079, 3.094, -8.17], [-3.12, 6.161, -8.161], [0.006, 1.533, -7.088], [3.072, 7.701, -7.086], [0.012, 7.687, -7.086], [-3.086, 7.705, -7.081], [0.005, 4.613, -7.081], [0.003, 10.765, -7.076], [3.072, 4.623, -7.074], [-3.083, 4.626, -7.069], [-1.539, 1.539, -5.998], [-1.536, 7.697, -6.0], [1.541, 7.695, -5.987], [1.537, 1.54, -5.988], [-1.536, 4.619, -5.99], [-1.539, 10.772, -5.991], [1.536, 4.617, -5.986], [1.537, 10.775, -5.983], [-1.54, 3.078, -4.903], [-1.538, 6.16, -4.902], [-4.617, 6.158, -4.897], [1.538, 3.078, -4.897], [1.541, 6.155, -4.897], [1.538, 9.236, -4.897], [-1.541, 9.233, -4.902], [4.618, 6.157, -4.903], [0.0, 0.0, -3.81], [0.0, 3.079, -3.81], [-3.079, 3.079, -3.81], [-3.079, 6.157, -3.81], [3.079, 3.079, -3.81], [3.079, 6.157, -3.81], [0.0, 6.157, -3.81], [0.0, 9.236, -3.81], [0.0, 1.539, -2.721], [0.0, 4.618, -2.721], [-3.079, 4.618, -2.721], [-3.079, 7.696, -2.721], [3.079, 4.618, -2.721], [3.079, 7.696, -2.721], [0.0, 7.696, -2.721], [0.0, 10.775, -2.721], [1.539, 10.775, -1.633], [1.539, 1.539, -1.633], [4.618, 7.696, -1.633], [-1.539, 4.618, -1.633], [-1.539, 7.696, -1.633], [4.618, 4.618, -1.633], [1.539, 4.618, -1.633], [1.539, 7.696, -1.633], [-4.618, 6.157, -0.544], [1.539, 3.079, -0.544], [-1.539, 3.079, -0.544], [-1.539, 6.157, -0.544], [-1.539, 9.236, -0.544], [4.618, 6.157, -0.544], [1.539, 6.157, -0.544], [1.539, 9.236, -0.544], [-3.079, 3.079, 0.544], [-3.079, 6.157, 0.544], [0.0, 0.0, 0.544], [0.0, 3.079, 0.544], [0.0, 6.157, 0.544], [0.0, 9.236, 0.544], [3.079, 3.079, 0.544], [3.079, 6.157, 0.544], [-3.079, 4.618, 1.633], [-3.079, 7.696, 1.633], [0.0, 1.539, 1.633], [0.0, 4.618, 1.633], [0.0, 7.696, 1.633], [0.0, 10.775, 1.633], [3.079, 4.618, 1.633], [3.079, 7.696, 1.633], [4.618, 7.696, 2.721], [-1.539, 4.618, 2.721], [-4.618, 4.618, 2.721], [1.539, 1.539, 2.721], [1.539, 4.618, 2.721], [1.539, 7.696, 2.721], [-1.539, 7.696, 2.721], [4.618, 4.618, 2.721], [-1.539, 3.079, 3.81], [-1.539, 6.157, 3.81], [-4.618, 6.157, 3.81], [1.539, 3.079, 3.81], [1.539, 6.157, 3.81], [1.539, 9.236, 3.81], [-1.539, 9.236, 3.81], [4.618, 6.157, 3.81], [0.0, -0.002, 4.907], [0.0, 3.079, 4.9], [-3.079, 3.081, 4.894], [-3.079, 6.157, 4.901], [3.079, 3.081, 4.896], [3.079, 6.154, 4.902], [0.0, 6.155, 4.907], [-0.001, 9.235, 4.9], [3.084, 7.702, 5.98], [-3.072, 7.704, 5.985], [-3.087, 4.613, 5.987], [3.072, 4.611, 5.991], [0.008, 1.546, 5.994], [-0.009, 10.766, 5.996], [0.005, 7.701, 5.996], [-0.006, 4.611, 5.999], [-1.538, 1.579, 7.072], [-4.601, 7.694, 7.08], [1.558, 7.694, 7.075], [-1.542, 7.741, 7.082], [1.533, 10.734, 7.077], [1.539, 4.572, 7.084], [-1.558, 4.617, 7.078], [4.603, 4.619, 7.085], [4.61, 6.191, 8.134], [-4.615, 6.125, 8.136], [-1.56, 6.188, 8.134], [1.556, 6.125, 8.135], [-1.563, 3.107, 8.191], [1.562, 3.044, 8.208], [1.565, 9.203, 8.194], [-1.559, 9.268, 8.21], [-0.003, 6.172, 9.16], [-0.004, 0.026, 9.194], [3.091, 6.158, 9.263], [-3.092, 6.132, 9.262], [-0.01, 3.073, 9.299], [0.013, 9.216, 9.302], [3.08, 9.226, 9.454], [-3.081, 9.226, 9.49], [-2.515, 4.825, 11.175], [3.602, 4.872, 11.201], [2.484, 7.421, 11.187], [-3.633, 7.375, 11.21], [-1.211, 8.582, 11.33], [1.183, 3.65, 11.352], [-1.178, 2.387, 11.324], [1.153, 9.846, 11.345], [-0.014, 6.111, 11.396], [-0.013, 12.266, 11.438], [1.875, 5.523, 13.01], [-0.673, 10.386, 13.024], [-1.896, 6.724, 13.011], [3.079, 9.193, 13.017], [0.632, 1.829, 13.024], [-4.226, 5.539, 13.069], [4.209, 6.712, 13.068], [-0.71, 4.257, 13.08], [-3.083, 9.198, 13.08], [0.667, 7.968, 13.078], [1.213, 9.823, 14.969], [-0.012, 6.118, 14.97], [-1.25, 2.413, 14.977], [3.681, 4.888, 14.986], [-3.709, 7.349, 14.986], [-0.016, 12.277, 14.948], [-1.244, 8.571, 14.979], [-2.474, 4.884, 15.002], [2.446, 7.35, 14.998], [1.218, 3.662, 14.973], [-0.619, 10.431, 16.822], [-1.852, 6.728, 16.82], [3.058, 9.2, 16.839], [1.82, 5.492, 16.823], [0.606, 1.81, 16.813], [-4.339, 5.497, 16.824], [0.604, 7.978, 16.823], [-0.626, 4.266, 16.824], [4.307, 6.728, 16.824], [-3.092, 9.201, 16.824], [1.22, 9.813, 18.695], [-0.016, 6.112, 18.649], [-1.241, 2.422, 18.669], [3.672, 4.884, 18.676], [-3.7, 7.355, 18.649], [-0.014, 12.275, 18.664], [-1.235, 8.584, 18.672], [-2.489, 4.885, 18.675], [2.45, 7.345, 18.663], [1.218, 3.651, 18.676]]}}], "notes_on_the_results": {"notes": ["the search could add or remove atoms at the chemical potentials given, as if from a reservoir, and the interface energy includes what that gained; had the two crystals been their only source, with pure elements left over, the same cells would give 2.20 J/m², or less if those elements reacted in turn"]}, "run_times": ["structure search with the learned potential PET-MAD, 2 runs (182 to 222 atoms): 1,098 to 1,374 s each on 16 vCPUs (AMD EPYC).", "r²SCAN relaxation in our DFT code (222 atoms): 556 s on 16 vCPUs (Intel Xeon).", "r²SCAN single point in our DFT code (222 atoms): 2,292 s on 16 vCPUs (Intel Xeon)."]}